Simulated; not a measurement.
{"formula": "Rb2TcI2Cl4", "space_group": "I4/mmm", "property": "electric field gradients and quadrupole couplings", "method": {"name": "r²SCAN+rVV10", "program": "dft", "known_error": "In our tests on 74 crystals, none a known magnet or with a U, 83 quadrupole couplings lay typically 10% from the measured ones, but small ones can be far off, and in four salts with nearly degenerate d orbitals Fe's Mössbauer splittings were mostly 1.6 to 3 times too large."}, "notes": ["The gradients are for atoms at rest. Vzz is the tensor's principal value of largest size. A coupling is the size of eQVzz/h, for the isotope's tabulated quadrupole moment Q (Stone, IAEA, INDC(NDS)-0833, 2021).", "Spin–orbit coupling is left out, which can move the gradients at and beside I. In our tests it moved some heavy elements' by next to nothing, and Bi's in Bi₂Se₃ by over half.", "The gradients are those of the magnetic state, whose order, uneven filling of the orbitals or slight distortion can give a site a gradient or an asymmetry that the structure's symmetry forbids. Where it makes a site's atoms differ, the largest is given. An NQR line leaves out the hyperfine field of that order, which would split it.", "The remaining notes are on the crystal's structure and ground state.", "Without a U, the gap in r²SCAN+rVV10 of a compound with moments on an open d shell can be several times too narrow.", "With spin–orbit coupling a gap in r²SCAN+rVV10 is usually too narrow, so it needn't be nearer the real one than the gap without.", "r²SCAN+rVV10 can choose the wrong magnetic order, or give one to a crystal that really has none."], "structure": {"cell": {"a": 7.489, "c": 10.109}, "sites": [["Rb", "4d", 0, 0.5, 0.25], ["Tc", "2a", 0, 0, 0], ["I", "4e", 0, 0, 0.2706], ["Cl", "8h", 0.2232, 0.2232, 0]], "relaxed_in": "r²SCAN+rVV10", "starting_structure": "a calculated one from the Alexandria database"}, "values": {"sites": {"Rb": {"Vzz_1e21_V_per_m2": 1.19, "asymmetry": 0.0, "isotope": "87Rb", "quadrupole_coupling_size_MHz": 3.86, "highest_NQR_line_MHz": 1.93}, "Tc": {"Vzz_1e21_V_per_m2": 4.1, "asymmetry": 0.0, "isotope": "99Tc", "quadrupole_coupling_size_MHz": 12.8, "highest_NQR_line_MHz": 2.13}, "I": {"Vzz_1e21_V_per_m2": 48.4, "asymmetry": 0.0, "isotope": "127I", "quadrupole_coupling_size_MHz": 805, "highest_NQR_line_MHz": 242}, "Cl": {"Vzz_1e21_V_per_m2": 13.9, "asymmetry": 0.04, "Vzz_axis": "at right angles to c (towards a neighbouring Tc)", "isotope": "35Cl", "quadrupole_coupling_size_MHz": 27.4, "highest_NQR_line_MHz": 13.7}}}, "ground_state": {"method": "r²SCAN+rVV10", "program": "dft", "energy_above_hull_meV_per_atom": 22, "magnetic_order": "antiferromagnetic"}, "notes_on_the_results": {"notes": ["Among the atoms of Cl, Vzz lies along 2 different directions.", "By Löwdin's projections, Cl's p orbital along the axis of Vzz holds 1.66 electrons, and the two across it 1.92 each on average. These counts move charge from anions to cations, so they compare only between sites with like neighbours, and to about 0.03 electron. In our tests such counts followed large changes of a gradient, but not always those of about 10%."]}, "run_times": {"this_property": ["r²SCAN+rVV10 single point with electric field gradients (18 atoms, 64 k-points, spin-polarised): 32 s on 16 vCPUs (Intel Xeon).", "r²SCAN+rVV10 single point (18 atoms, 64 k-points, spin-polarised): 40 s on 16 vCPUs (Intel Xeon).", "Together these used 19 vCPU-minutes."]}}